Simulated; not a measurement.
{"formula": "SrAgSbS3", "space_group": "P2_1/m", "property": "electric field gradients and quadrupole couplings", "method": {"name": "r²SCAN", "program": "dft", "known_error": "In our tests on 74 crystals, 83 quadrupole couplings of various elements lay typically 10% from the measured ones, and within 25% four times in five, though small ones can be far off."}, "notes": ["The gradients are for atoms at rest. Vzz is the tensor's principal value of largest size. A coupling is the size of eQVzz/h, for the isotope's tabulated quadrupole moment Q (Stone, IAEA, INDC(NDS)-0833, 2021). A site's number counts its element's sites in the structure's order.", "Spin–orbit coupling is left out, which can move the gradients at and beside Sb. In our tests it moved some heavy elements' by next to nothing, and Bi's in Bi₂Se₃ by over half.", "The remaining notes are on the crystal's structure and ground state.", "r²SCAN puts Cu's and Ag's filled d levels too high, so such a compound's gap is typically 0.6 to 1.1 eV too narrow, and can close."], "structure": {"cell": {"a": 8.255, "b": 4.039, "c": 8.995, "beta": 104.04}, "sites": [["Ag", "2e", 0.0967, 0.25, 0.0898], ["Sr", "2e", 0.2009, 0.25, 0.7484], ["Sb", "2e", 0.6777, 0.25, 0.6469], ["S", "2e", 0.1076, 0.25, 0.384], ["S", "2e", 0.5664, 0.25, 0.3549], ["S", "2e", 0.7541, 0.25, 1.0007]], "relaxed_in": "r²SCAN", "starting_structure": "a calculated one from the Alexandria database"}, "values": {"sites": {"Ag": {"Vzz_1e21_V_per_m2": 5.16, "asymmetry": 0.11}, "Sr": {"Vzz_1e21_V_per_m2": 4.83, "asymmetry": 0.34, "isotope": "87Sr", "quadrupole_coupling_size_MHz": 35.6, "highest_NQR_line_MHz": 5.88}, "Sb": {"Vzz_1e21_V_per_m2": -12.1, "asymmetry": 0.03, "Vzz_axis": "towards a neighbouring S", "isotope": "121Sb", "quadrupole_coupling_size_MHz": 158, "highest_NQR_line_MHz": 47.5}, "S1": {"Vzz_1e21_V_per_m2": -5.58, "asymmetry": 0.34, "isotope": "33S", "quadrupole_coupling_size_MHz": 9.37, "highest_NQR_line_MHz": 4.77}, "S2": {"Vzz_1e21_V_per_m2": 4.18, "asymmetry": 0.08, "isotope": "33S", "quadrupole_coupling_size_MHz": 7.01, "highest_NQR_line_MHz": 3.51}, "S3": {"Vzz_1e21_V_per_m2": 4.04, "asymmetry": 0.19, "isotope": "33S", "quadrupole_coupling_size_MHz": 6.78, "highest_NQR_line_MHz": 3.41}}}, "ground_state": {"method": "r²SCAN", "program": "dft", "energy_above_hull_meV_per_atom": 99, "magnetic_order": "none"}, "notes_on_the_results": {"notes": ["By Löwdin's projections, Sb's p orbital along the axis of Vzz holds 0.80 electrons, and the two across it 0.73 each on average. These counts move charge from anions to cations, so they compare only between sites with like neighbours, and to about 0.03 electron. In our tests an imbalance of under 0.2 electron followed the gradient poorly."]}, "run_times": {"this_property": ["r²SCAN single point with electric field gradients (12 atoms, 144 k-points): 19 s on 4 vCPUs (AMD EPYC).", "r²SCAN single point (12 atoms, 144 k-points): 27 s on 4 vCPUs (AMD EPYC).", "Together these used 3.1 vCPU-minutes."]}}